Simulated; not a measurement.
{"formula": "TiPd8Zn2", "space_group": "Immm", "property": "electric field gradients and quadrupole couplings", "method": {"name": "r²SCAN", "program": "our DFT code", "known_error": "In our tests on 74 crystals, 83 quadrupole couplings of various elements lay typically 10% from the measured ones, and within 25% four times in five, though small ones can be far off."}, "notes": ["The gradients are for atoms at rest. Vzz is the tensor's principal value of largest size. A coupling is the size of eQVzz/h, for the isotope's tabulated quadrupole moment Q (Stone, IAEA, INDC(NDS)-0833, 2021). A site's number counts its element's sites in the structure's order."], "caution": "Some of these results are doubtful; see the notes after them.", "values": {"sites": {"Ti": {"Vzz_1e21_V_per_m2": 0.59, "asymmetry": 0.56, "isotope": "49Ti", "quadrupole_coupling_size_MHz": 3.54, "highest_NQR_line_MHz": 0.733}, "Pd1": {"Vzz_1e21_V_per_m2": -5.0, "asymmetry": 0.07, "isotope": "105Pd", "quadrupole_coupling_size_MHz": 79.7, "highest_NQR_line_MHz": 23.9}, "Pd2": {"Vzz_1e21_V_per_m2": -6.87, "asymmetry": 0.22, "isotope": "105Pd", "quadrupole_coupling_size_MHz": 110, "highest_NQR_line_MHz": 32.6}, "Pd3": {"Vzz_1e21_V_per_m2": 5.06, "asymmetry": 0.89, "isotope": "105Pd", "quadrupole_coupling_size_MHz": 80.7, "highest_NQR_line_MHz": 21.8}, "Zn": {"Vzz_1e21_V_per_m2": 0.94, "asymmetry": 0.16, "Vzz_axis": "along c", "isotope": "67Zn", "quadrupole_coupling_size_MHz": 2.79, "highest_NQR_line_MHz": 0.831}}}, "structure": {"cell": {"a": 4.033, "b": 6.843, "c": 11.953}, "sites": [["Ti", "2a", 0, 0, 0], ["Pd", "4h", 0, 0.2007, 0.5], ["Pd", "4j", 0.5, 0, 0.1464], ["Pd", "8l", 0, 0.2747, 0.1611], ["Zn", "4i", 0, 0, 0.3124]], "relaxed_in": "r²SCAN", "starting_structure": "a calculated one from the Alexandria database"}, "ground_state": {"method": "r²SCAN", "program": "our DFT code", "energy_above_hull_meV_per_atom": 69, "magnetic_order": "none"}, "notes_on_the_results": {"notes": ["At Zn, a coarser mesh of k-points changes the gradient by 7%.", "The gradient at Pd1, Pd2 and Pd3 is what is left of large parts that cancel. In our repeats of gradients over 0.3 × 10²¹ V/m² that passed our other checks, our DFT code's and VASP's sizes differed by over a quarter at 3 of 36 sites of Pd and 12 of 55 of Pt.", "At Ti, Pd1, Pd2 and Pd3, a coarser mesh of k-points may change the gradient by up to a quarter, or by 0.04 × 10²¹ V/m² where it is small.", "Where the asymmetry is near 1, Vzz's sign and axis say little."]}, "run_times": {"this_property": ["Our DFT code, r²SCAN single point with electric field gradients (11 atoms, 1,152 k-points): 34 s on 16 vCPUs (Intel Xeon).", "Our DFT code, r²SCAN single point with electric field gradients (11 atoms, 540 k-points): 49 s on 4 vCPUs (Intel Xeon).", "Together these used 12 vCPU-minutes."]}}